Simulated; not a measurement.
{"formula": "AgZnInSe3", "space_group": "Cm", "property": "point defect", "of": {"defect": "Sm on Ag's site"}, "method": {"name": "HSE06 supercell at one k-point, with the atoms held where r²SCAN+rVV10 left them after a search in PBEsol, and corrected for its size, with the 4f electrons of Sm held in the core, as many as Sm³⁺ has", "program": "VASP 6.6.1, with our DFT code for the band gap and the permittivities, and pydefect 0.10.1 for the correction", "known_error": "This sort of defect wasn't checked systematically, but donors' levels deeper than 0.1 eV were 0.3 eV from measured ones on average, and anion vacancies' 0.5 eV; any level at which the 4f shell of Sm gains or loses an electron is missing, and so is any charge that needs one."}, "notes": ["Only the nearest neighbours are listed, so longer bonds may be left out.", "A shallow level's depth isn't the hybrid's own, since the model takes its mass and permittivity from the study in r²SCAN.", "The remaining notes are on the crystal's structure and ground state.", "r²SCAN+rVV10 puts Cu's and Ag's filled d levels too high, so such a compound's gap is typically 0.6 to 1.1 eV too narrow, and can close."], "caution": "Some of these results are doubtful; see the notes after them.", "values": {"host_band_gap_eV": 0.95, "stable_charges": [2, 1, 0], "further_charges_may_be_stable": true, "transition_levels": [{"charges": "+2/+1", "above_valence_band_eV": 0.89, "below_conduction_band_eV": 0.06, "kind": "shallow donor"}, {"charges": "+1/0", "above_valence_band_eV": 0.94, "below_conduction_band_eV": 0.01, "kind": "shallow donor"}]}, "structure": {"cell": {"a": 13.861, "b": 4.132, "c": 5.985, "beta": 115.6}, "sites": [["Ag", "2a", 0, 0, 0], ["Zn", "2a", 0.3405, 0, 0.3465], ["In", "2a", 0.6696, 0, 0.6629], ["Se", "2a", 0.1792, 0, 0.9424], ["Se", "2a", 0.496, 0, 0.2661], ["Se", "2a", 0.8344, 0, 0.5642]], "relaxed_in": "r²SCAN+rVV10", "starting_structure": "a calculated one, made by putting other elements into a structure from the Materials Project or the Crystallography Open Database and relaxing it with the learned potential PET-OMat"}, "ground_state": {"method": "r²SCAN+rVV10", "program": "our DFT code", "energy_above_hull_meV_per_atom": 18, "magnetic_order": "none"}, "notes_on_the_results": {"notes": ["Charges from +2 to 0 were calculated, in a supercell of 48 atoms whose images lie 10.2 Å apart. There, at one mean-value k-point, away from Γ, VASP relaxed 13 defect structures with PBEsol, and then, with r²SCAN+rVV10, the best at each charge that the defect held. A relaxation stops, often at its first step in the second functional, once it is predicted to gain under 4 meV more in the first or 8 meV in the second, and that gain is counted. One that runs out of steps may have up to 50 meV left. The size correction (after Kumagai and Oba) uses a static permittivity of 9.7 to 10.5 by axis, from our DFT code's perturbation theory with r²SCAN. That functional gives this crystal a direct gap of only 0.42 eV, so the permittivity is a rough one, from a coarse k-mesh that avoids the points of high symmetry.", "VASP then ran HSE06 on three of the defect's structures and on the perfect cell, with the atoms held. Those are the states that were stable in r²SCAN or might become so, and the hybrid hasn't tested any other charge. The valence-band top is the perfect cell's highest level, moved by r²SCAN's step from its k-point to the true top, and the gap of 1.0 eV is HSE06's by our DFT code.", "As the Fermi level rises through the gap, the defect's charge goes from +2 to +1, then 0. (+2/+1) is shallow: no deeper state of its electron was found, and a hydrogen-like model with a calculated band mass of 0.1 free-electron masses binds it by roughly 0.056 eV. (+1/0) is shallow: no deeper state of its electron was found, and a hydrogen-like model with a calculated band mass of 0.1 free-electron masses binds it by roughly 0.014 eV. No negative state was found to be stable in the gap.", "Counting from the valence-band top, the study from r²SCAN+rVV10's energies, in the same gap, has (+2/+1) shallow, about 0.056 eV from the conduction-band bottom by a hydrogen-like model; (+1/0) shallow, about 0.014 eV from the conduction-band bottom by a hydrogen-like model.", "At a charge of +2, it has 4 Se at 2.74 to 2.81 Å, where Ag had 4 Se at 2.62 to 2.65 Å.", "At a charge of 0 at least one starting structure didn't settle, or rearranged the whole cell, and is left out. The 4f electrons of Sm are held in the core, so any band edge, level or trapping that they would bring is left out. No run was made at a negative charge, since the search stops where PBEsol shows no level of the defect's own for more electrons, so such a state isn't ruled out."]}, "run_times": {"this_property": ["Our DFT code, r²SCAN single point, 2 runs (6 atoms): 14 s (64 k-points) and 22 s (243 k-points) on 4 vCPUs (AMD EPYC).", "Our DFT code, r²SCAN single point with band energies (6 atoms, 144 k-points, bands at 283 k-points): 15 s on 16 vCPUs (AMD EPYC).", "Our DFT code, r²SCAN single point with band energies, 2 runs (6 atoms): 9 s (135 k-points, bands at 4 k-points) and 14 s (144 k-points, bands at 10 k-points) on 4 vCPUs (AMD EPYC).", "Our DFT code, HSE06 single point with band energies (6 atoms, 135 k-points, bands at 1 k-point): 85 s on 16 vCPUs (AMD EPYC).", "Our DFT code, HSE06 single point (6 atoms, 135 k-points): 72 s on 16 vCPUs (AMD EPYC).", "Our DFT code, r²SCAN DFPT permittivity and Born charges with their ground state (6 atoms, 48 k-points): 2.8 min on 4 vCPUs (AMD EPYC).", "Our DFT code, r²SCAN DFPT Γ-point phonons with their ground state (6 atoms, 48 k-points): 4.2 min on 16 vCPUs (AMD EPYC).", "pydefect, finite-size charge corrections, 18 runs: 2 to 4 s each on 4 vCPUs, summing to 52 s.", "Its runs, timed or not, include those on the perfect crystal, and the semilocal search for the defect's structures."]}}